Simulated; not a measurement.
{"formula": "ErMn6Sn6", "space_group": "P6/mmm", "property": "magnetic moments under pressure", "method": {"name": "r²SCAN, from cells of slightly less and more volume with the shape and atoms relaxed, at 0 K", "program": "our DFT code", "known_error": "In our tests of r²SCAN on three strongly magnetic metals, the net moment's fall with pressure was within 12% of the measured one in two of them, but three times too small in YFe₂, and in 29 crystals whose d ln m/d ln V was 1 or more, another meta-GGA found no magnetic order in half, and typically differed by a factor of two in the rest; none of those tests used our PAW files with 4f in the core."}, "notes": ["r²SCAN can give V, Cr or Mn moments that are too large, or that the real metal lacks, and may then make it far too soft. In one test, on ten metals in which a third or more of the atoms were of those elements and had at least 1 μB, three bulk moduli were 24 to 43% below the measured ones, and the rest within 18%.", "The values leave out spin–orbit coupling.", "The remaining notes are on the crystal's structure and ground state.", "Er is calculated as trivalent, with its 4f electrons held in the core, so their moment and levels are left out. Its PAW file is pslibrary's, regenerated with an added f projector that was set by agreement with VASP.", "The ground state's values with spin–orbit coupling are our DFT code's without it, plus the changes that VASP finds in r²SCAN, since our DFT code can't add it with our PAW files that hold 4f electrons in the core.", "r²SCAN can give a metal moments that are too large, or that the real one lacks, and can choose the wrong order.", "r²SCAN's large moments on Mn made several metals' volumes over 5% too large in our tests."], "caution": "The crystal's structure or ground state is in some doubt; see the notes after the results.", "values": {"log_moment_slope_with_log_volume": 0.91, "hydrostatic_bulk_modulus_GPa": 63.7}, "structure": {"cell": {"a": 5.632, "c": 9.073}, "sites": [["Er", "1a", 0, 0, 0], ["Mn", "6i", 0.5, 0, 0.2468], ["Sn", "2c", "1/3", "2/3", 0], ["Sn", "2d", "1/3", "2/3", 0.5], ["Sn", "2e", 0, 0, 0.3376]], "relaxed_in": "r²SCAN", "starting_structure": "a calculated one from the Materials Project"}, "ground_state": {"method": "r²SCAN", "program": "our DFT code", "energy_above_hull_meV_per_atom": 1, "magnetic_order_without_4f_moments": "antiferromagnetic"}, "notes_on_the_results": {"notes": ["With 2% less and more volume (steps of 0.02 in ln V), and the shape and atoms relaxed, in the same magnetic order, the pressure changes by +1.33 and −1.22 GPa, which is a bulk modulus of 63.7 GPa. Each 1% of volume changes a by 0.39% and c by 0.22%.", "The integral of the spin density's size, which is 1.83 μB per atom, changes by −1.87% when squeezed and by +1.78% when stretched, so d ln m/d ln V is 0.91.", "The remaining notes are on the crystal's structure and ground state.", "In its magnetic order, a distortion strains the crystal by up to 0.5% and shifts atoms by up to 0.03 Å, which is averaged out in the structure that is given."]}, "run_times": {"this_property": ["Our DFT code, r²SCAN relaxation in a fixed cell, 7 runs (26 atoms, 200 k-points, spin-polarised): from 2.3 min (3 steps) to 4.5 min (4 steps) on 16 vCPUs (Intel Xeon), summing to 23 min."]}}